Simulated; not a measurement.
{"formula": "ThICl", "space_group": "P2_1/m", "property": "Bader charges", "method": {"name": "r²SCAN+rVV10, with Bader's analysis of the density", "program": "our DFT code", "known_error": "In our tests on over 100 crystals, our DFT code's and VASP's mean charges of an element differed by 0.01 e in the median, and by about 0.3 e at most, in perchlorates, where our DFT code's match a calculation with all the electrons."}, "notes": ["A Bader charge is not an oxidation state: in a salt it's usually smaller, and in an alloy it also counts how the atoms share the space.", "Our own script averages the atoms' charges, and gives any maximum of the density on a bond between two like atoms of a non-metal or metalloid to those atoms.", "Electrons between the atoms, as in an electride, count as an atom's unless the density has a maximum there.", "The values leave out spin–orbit coupling."], "structure": {"cell": {"a": 6.405, "b": 3.765, "c": 7.933, "beta": 95}, "sites": [["Th", "2e", 0.2444, 0.25, 0.5007], ["I", "2e", 0.6192, 0.25, 0.7987], ["Cl", "2e", 0.8881, 0.25, 0.2509]], "relaxed_in": "r²SCAN+rVV10", "starting_structure": "a calculated one from the Alexandria database"}, "values": {"mean_charges_e": {"Th": 1.37, "I": -0.61, "Cl": -0.77}, "mean_basin_volumes_Å3": {"Th": 25.9, "I": 40.3, "Cl": 28.0}}, "ground_state": {"method": "r²SCAN+rVV10", "program": "our DFT code", "energy_above_hull_meV_per_atom": 41, "magnetic_order": "none"}, "run_times": {"this_property": ["Our DFT code, r²SCAN+rVV10 single point with Bader charges (6 atoms, 480 k-points): 15 s on 16 vCPUs (Intel Xeon)."]}}